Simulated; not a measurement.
{"formula": "HfGeTe", "space_group": "P4/nmm", "property": "Seebeck coefficient against doping and temperature", "of": {"carriers": "holes"}, "method": {"name": "Boltzmann equation at a constant relaxation time, on r²SCAN's bands with spin–orbit coupling and without rVV10", "program": "The DFT code and BoltzTraP2 26.3.1", "known_error": "In our tests on six undoped semimetals at 300 K, it had the wrong sign in four, and missed the measured coefficients by 9 to 177 μV/K. In later tests with the DFT code on ScAs and WSi₂, whose bands overlap by over 1 eV, it had the right signs, and missed their small coefficients by up to 7 μV/K. Our only test on a doped crystal whose bands overlap by over 0.1 eV in r²SCAN was Cu₃SbSe₄, which is really a semiconductor, and there it missed measured coefficients by up to 340 μV/K. Our checks add no k-points between the lines that a note describes, so a value can occasionally be off by several times what they show, above all where many bands cross near an edge, as in a supercell."}, "notes": ["Each mass is that of one parabolic band with as many holes and the same conductivity or Seebeck coefficient. Those are of the holes alone, and count the undoped crystal's own among them.", "The values without an axis are for grains of all orientations side by side.", "While one sign of carrier conducts, the coefficient depends on how the relaxation time changes with energy, and not on its length. The second set of values has scattering in proportion to the density of states, which in doped crystals missed measurements by more, nearly always falling short, and sometimes had the wrong sign. Among undoped semimetals it had the measured sign in CoSi, NbP, NbAs, TaAs and ScAs, but on r²SCAN's bands not in Fe₂VAl.", "Doping only moves the Fermi level in the static crystal's bands, which is crude at 10²¹ per cm³. Phonon drag and polarons are left out, and whether the crystal can be so doped or so heated isn't calculated."], "caution": "Some of these results are doubtful; see the notes after them.", "values": {"net_doping_per_cm3": [1e+18, 1e+19, 1e+20, 1e+21], "seebeck_coefficient_microvolt_per_K": {"300 K": [-3, -3, -4, -7], "600 K": [-5, -5, -5, 1], "900 K": [-1, -1, -1, 10]}, "seebeck_coefficient_with_scattering_by_density_of_states_microvolt_per_K": {"300 K": [4, 4, 4, 12], "600 K": [11, 11, 10, 15], "900 K": [17, 17, 17, 17]}, "seebeck_coefficient_by_axis_microvolt_per_K": {"a": {"300 K": [-3, -3, -3, -7], "600 K": [-4, -4, -4, 2], "900 K": [0, 0, 1, 11]}, "c": {"300 K": [-14, -14, -15, -18], "600 K": [-25, -25, -26, -13], "900 K": [-29, -29, -29, -11]}}, "conductivity_over_relaxation_time_1e18_per_ohm_m_s": {"300 K": [240, 240, 240, 210], "600 K": [240, 240, 240, 220], "900 K": [240, 240, 230, 230]}, "conductivity_over_relaxation_time_by_axis_1e18_per_ohm_m_s": {"a": {"300 K": [350, 350, 340, 310], "600 K": [340, 340, 340, 320], "900 K": [340, 340, 340, 340]}, "c": {"300 K": [30, 30, 30, 22], "600 K": [30, 30, 30, 24], "900 K": [31, 30, 30, 26]}}, "undoped_seebeck_coefficient_microvolt_per_K": {"300 K": -3, "600 K": -5, "900 K": -1}, "undoped_seebeck_coefficient_with_scattering_by_density_of_states_microvolt_per_K": {"300 K": 4, "600 K": 11, "900 K": 17}, "undoped_seebeck_coefficient_by_axis_microvolt_per_K": {"a": {"300 K": -3, "600 K": -4, "900 K": 0}, "c": {"300 K": -14, "600 K": -25, "900 K": -29}}, "undoped_conductivity_over_relaxation_time_1e18_per_ohm_m_s": {"300 K": 240, "600 K": 240, "900 K": 240}, "undoped_conductivity_over_relaxation_time_by_axis_1e18_per_ohm_m_s": {"a": {"300 K": 350, "600 K": 340, "900 K": 340}, "c": {"300 K": 30, "600 K": 30, "900 K": 31}}, "undoped_carriers_of_each_sign_per_cm3": {"300 K": 7e+20, "600 K": 7.4e+20, "900 K": 8e+20}, "fermi_level_below_the_valence_band_top_eV": {"300 K": [0.36, 0.36, 0.38, 0.49], "600 K": [0.37, 0.37, 0.38, 0.5], "900 K": [0.37, 0.37, 0.38, 0.5]}, "conductivity_mass_in_electron_masses": {"300 K": [0.15, 0.15, 0.16, 0.19], "600 K": [0.16, 0.16, 0.16, 0.19], "900 K": [0.17, 0.17, 0.17, 0.2]}, "seebeck_mass_in_electron_masses": {"300 K": [0.46, 0.46, 0.47, 0.61], "600 K": [0.51, 0.51, 0.52, 0.69], "900 K": [0.57, 0.57, 0.58, 0.71]}, "highest_power_factor_over_relaxation_time_1e10_W_per_m_K2_s": {"600 K": null, "900 K": 2.5}, "doping_at_that_power_factor_per_cm3": {"600 K": null, "900 K": 1e+21}, "seebeck_coefficient_at_that_power_factor_microvolt_per_K": {"600 K": null, "900 K": 10}, "overlap_of_these_bands_eV": 0.6}, "structure": {"origin_choice": 2, "cell": {"a": 3.721, "c": 9.908}, "sites": [["Hf", "2c", 0.25, 0.25, 0.214], ["Ge", "2a", 0.75, 0.25, 0], ["Te", "2c", 0.25, 0.25, 0.6526]], "relaxed_in": "r²SCAN+rVV10", "starting_structure": "a calculated one from the Materials Project"}, "ground_state": {"method": "r²SCAN+rVV10", "program": "dft", "energy_above_hull_meV_per_atom": 0, "magnetic_order": "none"}, "notes_on_the_results": {"notes": ["The undoped crystal's own electrons and holes change the coefficient by 10 μV/K or more up to 10²¹ per cm³ at 300 K, up to 10²¹ at 600 K and up to 10²¹ at 900 K, and the second set's often at heavier doping and lower temperature too. Those values, of which some even have their sign reversed, hang on the overlap, and on giving electrons and holes the same relaxation time. r²SCAN can close a real gap. HSE06 gives these bands no gap.", "The bands have an overlap of 0.60 eV, against an overlap of 0.69 eV without spin–orbit coupling. A narrow gap or an overlap can change much with the method, and these results with it.", "Within 0.3 eV of their top, the valence bands have maxima at a point near k = (0.18, 0.18, 0.25) (4 valleys). Here k is in the reciprocal axes of the conventional cell. Valleys with a barrier of under 15 meV between them count as one. Where two bands cross, the interpolation can make the crossing look like a valley.", "The sums count the calculated bands' states within 1.2 eV of the band edges, with BoltzTraP2's limit on the Fermi function's argument (fd._FD_XMAX) set to 60. For the second set, our script finds the mean squared velocity at each energy in bins of 0.005 meV, on up to eight randomly shifted k-meshes.", "BoltzTraP2 interpolated the bands from 1,523 k-points that symmetry leaves distinct, and misses further points near the edges by about 3 meV. The crystal's lattice planes lie up to 9.9 Å apart, so each k-point near a band edge was put on a line of 12 across the zone, at right angles to those planes. As a check, the sums were repeated with lines of half as many, and with a Fourier series that is smoother from one line to the next, and on a coarser mesh of the interpolated bands, each time with other random shifts. That changes the given tables of Seebeck coefficients and conductivities by 3% or less, with a coefficient's size taken as at least 86 μV/K and at most 500. Any that it changes by over 5%, or doesn't give, is null, as is an axis's coefficient wherever its conductivity is. So is any mass or power factor that rests on one, or itself changes by over 10%, or whose best doping isn't settled.", "If the real crystal has a gap, even HSE06 may leave it too narrow or closed, since the structure was relaxed without one, which can move the bonds that set it.", "The undoped values hang on the overlap, and the coefficient above all on the assumption that electrons and holes have the same relaxation time. At 300, 600 and 900 K the two sets disagree even in its sign, so the bands alone don't settle it.", "The highest power factor is sought among the dopings of 10¹⁷ to 10²¹ per cm³ that give the coefficient the carriers' own sign, and leave the Fermi level within 0.5 eV of the overlap. At 900 K it is still rising at one of those limits. At 300 K there is no such doping. At 900 K its coefficient is under 100 μV/K in size, so the carriers' own conduction of heat would leave a poor thermoelectric."]}, "run_times": {"this_property": ["r²SCAN single point, 2 runs (6 atoms): 7 s (72 k-points) and 16 s (845 k-points) on 4 vCPUs (AMD EPYC).", "r²SCAN single point with band energies, 3 runs (6 atoms, 324 k-points): from 10 s (bands at 32 k-points) to 15 s (bands at 164 k-points) on 4 vCPUs (AMD EPYC), summing to 36 s.", "r²SCAN single point with band energies (6 atoms, 324 k-points, bands at 495 k-points): 10 s on 16 vCPUs (AMD EPYC).", "r²SCAN+SOC single point with band energies, 4 runs (6 atoms, 384 k-points): from 13 s (bands at 40 k-points) to 37 s (bands at 258 k-points) on 16 vCPUs (AMD EPYC), summing to 1.7 min.", "r²SCAN+SOC single point with band energies, 4 runs (6 atoms, 384 k-points, bands at 220 k-points): 88 to 95 s each on 4 vCPUs (Intel Xeon), summing to 6.0 min.", "BoltzTraP2, band interpolation and Boltzmann transport, 4 runs (6 atoms, 7 bands): from 40 s to 1.9 min (both of those: 1,523 irreducible k-points) on 4 vCPUs (AMD EPYC), summing to 5.2 min.", "BoltzTraP2, band interpolation and search for valleys (6 atoms, 7 bands, 649 irreducible k-points): 20 s on 4 vCPUs (AMD EPYC).", "Together these used 80 vCPU-minutes."]}}